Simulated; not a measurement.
{"material": "amorphous SiO₂/largely crystalline HfO₂ with an oxide layer of 75% Ga and 25% Be", "family": "dipole layers between amorphous silica and largely crystalline hafnia", "design": {"dopant": "Be", "codopant": "Ga", "share": 75}, "added_cations_1e14_per_cm2": {"Be": 1.81, "Ga": 5.44}, "method": "Learned potentials made this structure. NEP89 quenched the two films, and PET-MAD relaxed them, and then, with every mass set to 25 u, melted the middle of the stack at 5000 K, held it at 3200 K for 4.5 ps, cooled it to 1400 K in 9 ps and then to 100 K, and relaxed it. r²SCAN at 500 eV (PAW, Γ point, dipole correction) then relaxed it for up to 12 steps, towards 0.12 eV/Å. Atoms tagged 0 stayed where the potentials put them, and those tagged 2 moved as one body. The undoped stacks' and crystalline oxides' values were calculated beforehand in the DFT code, with the same PAW files. A threshold shift is the vacuum step of a blank, which is the same stack with a layer of HfO₂, less this stack's.", "check_against_measurements": "This method missed its check: for six elements, differences between mean shifts were 0.32 V off, where 0.25 was allowed and predicting no change gives 0.44. That supports a large change's direction, and not its size. The other quantities are unchecked. No measured shift was compared for Be. No measured shift was compared for Ga.", "limits": "There is no silicon channel, gate metal or fixed charge, and the layer was put at the interface by hand. The potentials have no explicit long-range electrostatics. PET-MAD's energies favour large dipoles more than r²SCAN's do, so it probably exaggerates differences between layers. The slab's free faces can set its gap. The melt's height is fixed by an assumed volume for each oxide, which the added thickness mostly repeats.", "note": "This is one small glass. Its step scatters from glass to glass by 0.6 to 1.2 V, depending on the layer, so only the mean of many is a prediction. A state's shares are as the DFT code divides it among the atoms, and another division would give other shares.", "zero_of_the_shifts": "The blank only adds HfO₂ to HfO₂, which should shift nothing, yet its vacuum step lies 0.26 ± 0.05 V from that of the stack with no layer, for an unknown cause. So the zero of these shifts is unsure by about that much, and those from the blank were mostly more negative than the measured ones.", "threshold_shift_of_all_cells_V": {"mean": 0.163, "standard_error": 0.08, "cells": 128, "mean_from_the_stack_with_no_layer": 0.428}, "r2SCAN": {"vacuum_step_hafnia_less_silica_eV": -1.612, "slab_gap_eV": 3.835, "highest_filled_state_shares": {"O": 0.95, "Si": 0.03, "Hf": 0.0, "Ga": 0.01, "Be": 0.0}, "lowest_empty_state_shares": {"O": 0.53, "Si": 0.02, "Hf": 0.1, "Ga": 0.33, "Be": 0.01}, "threshold_shift_V": 0.637, "largest_force_left_eV_per_angstrom": 0.309, "dopants": {"Be": {"effective_coordination_number": 2.87, "oxygen_bond_angstrom": 1.51, "share_of_its_oxygens_on_Si": 0.67, "share_of_its_oxygens_on_Hf": 0.0}, "Ga": {"effective_coordination_number": 3.93, "oxygen_bond_angstrom": 1.856, "share_of_its_oxygens_on_Si": 0.26, "share_of_its_oxygens_on_Hf": 0.58}}, "Si_O_Si_bridges": 42, "oxygens_on_one_Si": 12, "O_O_bonds": 0}, "structure_from_the_learned_potentials": {"cell_angstrom": [10.5, 10.5, 29.0], "elements": "O O O O O O Si O Si Si Si O O O O O Si Si Si O O O O O O Si Si Si O O O Si O O O O Si O O O O Si O O O O Si Si O O Si Si O O Si O O O O O Si Si Si Si O O O Si O O O Si O O Hf O O Hf O Hf O O O Hf O Hf O O O O Hf O Hf Hf Hf Hf O O O O O O Hf O O O Hf O Hf O O O O Hf O O Hf Hf O O O Hf O O Hf O Hf O O O Hf Hf O O O Hf Hf O O O O Hf O O O O O Ga Ga O O Be Ga Ga Ga O Ga O O O O Be O", "tags": "1011100110110100010100100110001000010111100100001000111100111110010101012111221222212211122121112112112221111211222212122112211221112212211122211111111111111111111", "positions_angstrom": [[8.037, 2.728, 10.023], [5.072, 6.774, 6.787], [5.821, 5.745, 10.068], [8.276, 4.404, 12.08], [2.574, 8.896, 10.86], [7.881, 7.636, 6.45], [1.552, 8.604, 6.792], [5.972, 8.158, 11.278], [4.241, 5.369, 10.099], [4.148, 9.952, 6.625], [7.956, 0.404, 12.118], [3.555, 6.613, 10.807], [2.979, 3.093, 6.694], [5.62, 3.457, 13.109], [3.766, 5.393, 8.517], [9.77, 1.144, 8.882], [4.413, 2.364, 6.926], [5.684, 8.943, 12.66], [8.202, 1.289, 9.286], [3.967, 4.089, 11.11], [1.189, 4.68, 8.276], [5.832, 3.13, 6.618], [1.955, 0.418, 12.589], [2.469, 7.542, 7.657], [9.342, 5.638, 5.729], [2.166, 7.359, 11.069], [3.049, 3.086, 15.373], [9.357, 4.074, 6.176], [6.7, 7.83, 8.642], [0.802, 9.751, 7.656], [1.105, 6.772, 10.007], [0.252, 5.694, 9.137], [4.373, 0.968, 6.078], [9.897, 6.681, 8.137], [2.63, 5.498, 6.194], [8.072, 6.809, 10.614], [3.447, 0.871, 9.079], [10.226, 2.396, 11.606], [0.419, 10.084, 10.341], [3.94, 5.513, 13.333], [9.515, 6.554, 12.702], [7.42, 2.819, 6.898], [1.883, 1.278, 8.896], [3.067, 3.161, 13.717], [0.444, 3.66, 6.088], [4.423, 2.023, 8.514], [1.805, 4.212, 6.819], [0.62, 0.262, 8.895], [6.751, 10.174, 12.824], [3.784, 10.035, 8.218], [9.432, 7.019, 6.597], [6.34, 7.835, 7.064], [4.23, 9.603, 12.733], [9.875, 4.99, 10.312], [6.59, 7.17, 10.13], [1.675, 7.129, 12.579], [8.34, 2.939, 5.49], [7.462, 1.465, 7.831], [3.895, 4.556, 15.772], [3.779, 0.65, 10.642], [4.166, 3.987, 12.765], [8.958, 5.77, 11.443], [3.354, 5.837, 14.8], [3.541, 6.37, 7.242], [8.438, 3.956, 7.574], [7.863, 0.218, 10.49], [2.795, 9.296, 5.92], [8.76, 2.988, 11.438], [5.598, 9.187, 6.5], [9.392, 10.492, 12.818], [0.24, 7.899, 6.053], [3.082, 10.151, 11.734], [7.86, 3.056, 21.492], [6.593, 5.682, 16.238], [2.63, 6.541, 19.288], [6.594, 3.01, 17.33], [7.859, 10.058, 21.493], [4.021, 1.303, 21.989], [9.393, 6.51, 17.924], [1.356, 6.552, 23.084], [7.903, 1.305, 23.45], [10.388, 6.554, 21.691], [10.387, 3.054, 21.693], [7.791, 3.07, 19.207], [2.65, 4.802, 23.461], [1.356, 3.052, 23.085], [0.582, 8.838, 14.685], [5.716, 8.518, 16.523], [9.079, 1.312, 19.762], [7.903, 4.804, 23.448], [6.61, 3.051, 23.079], [3.812, 8.346, 19.797], [9.273, 4.803, 21.977], [2.681, 3.12, 19.422], [10.249, 1.072, 17.943], [7.71, 9.998, 19.436], [0.21, 1.302, 23.505], [9.105, 8.25, 19.888], [8.499, 8.858, 15.19], [5.464, 1.301, 23.51], [7.796, 2.016, 12.475], [6.619, 4.938, 19.065], [1.356, 10.051, 23.085], [0.209, 4.804, 23.507], [2.61, 6.556, 21.503], [1.345, 8.234, 19.689], [0.733, 5.145, 16.834], [8.968, 4.687, 19.884], [5.097, 1.393, 17.482], [10.386, 10.052, 21.694], [1.491, 4.675, 18.694], [6.577, 1.108, 19.047], [5.134, 10.052, 21.698], [6.61, 6.551, 23.078], [2.651, 1.306, 23.462], [5.463, 8.301, 23.51], [5.309, 4.83, 17.524], [9.273, 1.303, 21.977], [9.06, 9.89, 17.965], [2.608, 3.057, 21.502], [7.861, 6.556, 21.492], [8.014, 6.446, 19.361], [1.72, 5.764, 15.009], [2.651, 8.305, 23.459], [4.023, 8.302, 21.988], [4.305, 6.549, 18.035], [0.391, 7.04, 14.027], [5.463, 4.802, 23.51], [7.902, 8.304, 23.447], [1.337, 1.637, 19.025], [2.58, 10.12, 19.314], [0.003, 8.258, 18.258], [0.209, 8.301, 23.507], [5.134, 3.052, 21.698], [1.457, 6.908, 17.496], [6.61, 10.051, 23.079], [9.274, 8.302, 21.977], [6.652, 0.722, 16.098], [4.197, 3.156, 18.09], [3.714, 1.297, 19.894], [5.135, 6.551, 21.696], [4.021, 4.802, 21.989], [2.608, 10.058, 21.503], [3.696, 4.875, 19.959], [3.893, 1.83, 15.903], [9.628, 1.064, 15.846], [1.635, 3.382, 16.15], [7.98, 2.102, 16.146], [8.049, 5.077, 15.469], [1.114, 9.973, 17.808], [6.67, 8.263, 19.09], [7.004, 3.108, 13.44], [0.383, 0.684, 11.782], [9.766, 10.058, 14.757], [6.898, 9.46, 15.53], [5.961, 8.236, 14.087], [4.999, 8.34, 18.233], [4.154, 10.104, 17.976], [7.827, 3.377, 14.778], [9.104, 2.838, 17.621], [9.749, 5.6, 15.408], [5.101, 7.834, 15.303], [3.776, 7.234, 15.342]]}, "structure_after_r2SCAN": {"cell_angstrom": [10.5, 10.5, 29.0], "elements": "O O O O O O Si O Si Si Si O O O O O Si Si Si O O O O O O Si Si Si O O O Si O O O O Si O O O O Si O O O O Si Si O O Si Si O O Si O O O O O Si Si Si Si O O O Si O O O Si O O Hf O O Hf O Hf O O O Hf O Hf O O O O Hf O Hf Hf Hf Hf O O O O O O Hf O O O Hf O Hf O O O O Hf O O Hf Hf O O O Hf O O Hf O Hf O O O Hf Hf O O O Hf Hf O O O O Hf O O O O O Ga Ga O O Be Ga Ga Ga O Ga O O O O Be O", "tags": "1011100110110100010100100110001000010111100100001000111100111110010101012111221222212211122121112112112221111211222212122112211221112212211122211111111111111111111", "positions_angstrom": [[8.037, 2.697, 10.053], [5.072, 6.774, 6.787], [5.807, 5.683, 10.046], [8.302, 4.316, 12.084], [2.655, 8.82, 10.816], [7.881, 7.636, 6.45], [1.552, 8.604, 6.792], [5.82, 8.193, 11.044], [4.233, 5.281, 10.081], [4.148, 9.952, 6.625], [8.034, 0.211, 12.037], [3.511, 6.449, 10.879], [2.979, 3.093, 6.694], [5.643, 3.088, 12.858], [3.766, 5.393, 8.517], [9.77, 1.144, 8.882], [4.413, 2.364, 6.926], [5.638, 8.866, 12.481], [8.202, 1.289, 9.286], [3.971, 3.907, 10.946], [1.189, 4.68, 8.276], [5.832, 3.13, 6.618], [1.915, 0.234, 12.635], [2.469, 7.542, 7.657], [9.342, 5.638, 5.729], [2.183, 7.31, 11.103], [3.284, 2.688, 15.176], [9.357, 4.074, 6.176], [6.7, 7.83, 8.642], [0.802, 9.751, 7.656], [1.086, 6.731, 10.068], [0.252, 5.694, 9.137], [4.373, 0.968, 6.078], [9.897, 6.681, 8.137], [2.63, 5.498, 6.194], [7.993, 6.781, 10.734], [3.447, 0.871, 9.079], [10.278, 2.358, 11.602], [0.471, 10.05, 10.321], [4.087, 5.205, 13.189], [9.674, 6.406, 12.618], [7.42, 2.819, 6.898], [1.883, 1.278, 8.896], [3.128, 2.865, 13.531], [0.444, 3.66, 6.088], [4.423, 2.023, 8.514], [1.805, 4.212, 6.819], [0.62, 0.262, 8.895], [6.814, 9.988, 12.742], [3.784, 10.035, 8.218], [9.432, 7.019, 6.597], [6.34, 7.835, 7.064], [4.258, 9.628, 12.703], [9.807, 4.957, 10.224], [6.561, 7.111, 10.088], [1.731, 7.208, 12.65], [8.34, 2.939, 5.49], [7.462, 1.465, 7.831], [4.074, 4.193, 15.599], [3.722, 0.655, 10.653], [4.212, 3.692, 12.577], [8.944, 5.684, 11.415], [3.479, 5.461, 14.659], [3.541, 6.37, 7.242], [8.438, 3.956, 7.574], [7.879, 0.133, 10.41], [2.795, 9.296, 5.92], [8.786, 2.897, 11.466], [5.598, 9.187, 6.5], [9.466, 10.274, 12.706], [0.24, 7.899, 6.053], [3.073, 10.097, 11.717], [8.29, 2.64, 21.004], [6.967, 5.38, 16.405], [2.914, 6.157, 18.842], [6.941, 2.576, 17.168], [8.289, 9.641, 21.005], [4.451, 0.887, 21.501], [9.722, 6.081, 17.414], [1.785, 6.136, 22.596], [8.333, 0.889, 22.961], [10.817, 6.138, 21.202], [10.816, 2.637, 21.204], [8.231, 2.748, 18.842], [3.08, 4.386, 22.972], [1.786, 2.636, 22.597], [0.447, 8.199, 15.299], [5.966, 8.099, 16.153], [9.429, 0.916, 19.262], [8.333, 4.388, 22.959], [7.04, 2.635, 22.591], [4.196, 7.957, 19.398], [9.703, 4.387, 21.489], [2.962, 2.697, 18.98], [10.614, 0.74, 17.51], [8.119, 9.525, 18.95], [0.639, 0.886, 23.017], [9.53, 7.816, 19.352], [8.505, 8.436, 14.561], [5.893, 0.885, 23.022], [7.885, 1.816, 12.432], [6.957, 4.487, 18.948], [1.786, 9.635, 22.597], [0.639, 4.387, 23.018], [3.039, 6.14, 21.015], [1.735, 7.895, 19.072], [0.857, 4.594, 16.627], [9.411, 4.318, 19.391], [5.368, 0.938, 17.193], [10.816, 9.636, 21.206], [1.753, 4.289, 18.491], [6.864, 0.465, 18.604], [5.564, 9.636, 21.209], [7.04, 6.135, 22.59], [3.08, 0.889, 22.974], [5.892, 7.885, 23.022], [5.534, 4.42, 17.521], [9.703, 0.886, 21.489], [9.419, 9.521, 17.424], [3.038, 2.641, 21.014], [8.29, 6.14, 21.004], [8.35, 6.077, 18.856], [1.847, 5.241, 14.759], [3.081, 7.888, 22.971], [4.452, 7.886, 21.5], [4.573, 6.202, 17.648], [0.487, 6.628, 14.036], [5.893, 4.386, 23.022], [8.332, 7.888, 22.959], [1.656, 1.189, 18.742], [2.884, 9.729, 18.854], [0.394, 7.898, 17.554], [0.638, 7.885, 23.019], [5.564, 2.636, 21.209], [1.748, 6.348, 17.091], [7.04, 9.635, 22.591], [9.704, 7.886, 21.489], [6.884, 0.36, 15.731], [4.473, 2.698, 17.688], [4.129, 0.883, 19.39], [5.564, 6.135, 21.208], [4.451, 4.386, 21.501], [3.038, 9.642, 21.015], [4.171, 4.453, 19.411], [4.19, 1.423, 15.553], [9.822, 0.738, 15.48], [1.892, 2.838, 16.07], [8.199, 1.749, 15.862], [8.216, 4.723, 15.37], [1.462, 9.692, 17.332], [7.037, 7.801, 18.656], [6.963, 2.767, 13.364], [0.401, 0.639, 11.77], [9.848, 9.599, 14.658], [6.977, 9.127, 15.057], [5.893, 7.941, 13.762], [5.33, 7.946, 17.862], [4.39, 9.653, 17.5], [7.806, 3.09, 14.632], [9.546, 2.628, 17.19], [9.941, 5.031, 15.078], [5.116, 7.543, 15.025], [3.811, 6.906, 15.152]]}, "run_times": ["melt and quench of 2 cells with the learned potential PET-MAD, 64 runs (163 atoms): 2,956 to 6,486 s each on 4 vCPUs (AMD EPYC).", "r²SCAN relaxation, 128 runs (163 atoms): 114 to 1,093 s each on 16 vCPUs (AMD EPYC, Intel Xeon).", "HSE06 single point, 4 runs (163 atoms): 380 to 1,127 s each on 16 vCPUs (AMD EPYC, Intel Xeon)."]}